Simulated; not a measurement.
{"fragment": "SiH2I2", "formula": "SiH2I2", "covered_by": "Si*, 18 in the cell, or 14.5 a nm²", "face": "tetragonal WSi₂(112)", "about": "Part of a network of reactions for the thermal atomic layer deposition of WSi2 on itself. The slab was cut from the crystal at rev-vdW-DF2's lattice (a = 3.226, c = 7.858 Å), and is 8.4 Å thick, with its lowest 57% of atoms held and Si outermost. In rev-vdW-DF2 it had the lowest surface energy of 19 endings of 9 low-index faces that aren't polar, each in its smallest cell, at chemical potentials midway between those of the film's equilibria with its two neighbouring solids. In rev-vdW-DF2's tests of this slab with Cl, CO and an adatom, a finer k-mesh than the energies' moved an energy of adsorption by up to 0.005 eV (0.3%), a wider cell (where the site was the same) by 0.04 eV (2.4%), and more held layers by 0.09 eV (5.5%), where the percentages are of those energies' mean size. Its outer atoms shift off their symmetric places, in patterns that lie within 0.02 eV a cell of one another. The film is taken to be this form of the crystal, though it may grow in another, or be amorphous.", "method": "Plane-wave PAW DFT in our DFT code. rev-vdW-DF2 made the structures and vibrations, from starts that learned potentials proposed, and r²SCAN+rVV10, optB88-vdW and RPBE are single points on those structures. optB88-vdW is close kin to rev-vdW-DF2, so their agreement shows little. RPBE has no dispersion, so it binds large fragments too weakly, to the slab and to each other. A star marks what is adsorbed. Energies are electronic, with no zero-point energy unless they say so. PET-MAD ran with D3 dispersion. The slab is W24Si60, with its lowest 48 atoms held, in a cell of 1.24 nm² by 30 Å, with a dipole correction. Its k-mesh is 2×2 shifted for structures and 3×3 for energies, which are extrapolated from a Gaussian smearing of 0.2 eV. Each energy had a search for lower electronic states. rev-vdW-DF2's also tested for a magnet, and the other methods have spin only where it found one. In a bond or a structure the slab's atoms are marked (s) and the layer's (l), and z is from the slab's highest atom under the layer alone. Atoms count as bonded within 1.22 times the sum of their covalent radii plus 0.1 Å, and hollows of different stacking aren't told apart. Wavenumbers are with the slab held still, so by the reduced mass the stretch of a bond to one of its atoms is too low, by up to about half where that atom is much the lighter. The layer is held still too, so the stretch of a heavy atom's bond to one of its light atoms can be several times too low. The layer serves as the surface. Its atoms stay near their places in the lowest arrangement found in which all touch the slab, and none of the slab's moves by over about 1.8 Å. Each energy is taken against that layer alone. Whatever the equation names is added to the whole layer. Whether such a layer would form, or last at a process's temperature, isn't tested here.", "the_layer_alone_in_rev-vdW-DF2": {"copies_by_their_bonds": {"Si to 1 Si": 7, "Si to 2 Si and 1 W": 6, "Si to 2 Si": 2, "Si to 1 Si and 1 W": 1, "Si to 3 Si and 1 W": 1, "Si to 3 Si": 1}, "contacts_of_bonding_length_between_copies": {"Si–Si": 27}, "it_rebuilds_the_face": "It moves atoms of the slab by up to about 1.4 Å."}, "known_errors": ["Against 9 binding energies of H, O and small molecules on Ru, Rh and Ir, derived from measurements, the mean absolute error was 0.33 eV (29% of the mean size) in rev-vdW-DF2, 0.49 (43%) in r²SCAN+rVV10, 0.33 (29%) in optB88-vdW and 0.29 (25%) in RPBE. In rev-vdW-DF2, all of them were too strong. RPBE's error is mostly that of NH₃ and two alkanes, which it binds too weakly or not at all. In rev-vdW-DF2, 7 differences between them of over 0.2 eV (0.61 on average) were 25% off, and 100% had the right sign. So rev-vdW-DF2 missed our pass mark (0.2 eV and 25%, with differences under 50% off and 85% right in sign). Trends between faces are barely tested. No measured case had a halogen, a precursor or a large ligand, or was on Mo or a compound.", "That check is of clean faces. Among spectators only two values were checked, water's binding among O on Ru and CO's barrier to burning among O on Rh (with 0.44 of a layer, against the measured 0.5), and the mean absolute error was 0.18 eV (20% of the mean size) in rev-vdW-DF2, 0.33 (37%) in r²SCAN+rVV10, 0.18 (21%) in optB88-vdW and 0.27 (30%) in RPBE. These are too few for a pass.", "A lower arrangement may exist. A fragment that is no step's reactant has seldom had such a start.", "Of 161 random states and tops on covered faces, a search twice as long from another seed found one lower by over 0.1 eV for 29 (18%), by 1.12 eV at most, and only a higher one for 25. It found one for 1 of the 2 that had none.", "In 14 random cases with no spin in the narrower cells, VASP's r²SCAN+rVV10 gave the saddles' heights over their two ends within 0.008 eV of this program's on average (1.0% of their mean size), and 0.04 eV at worst."], "search": "The learned potential PET-MAD relaxed 112 starts, and then 64 changes to the lowest. The starts brought the free molecule down onto the layer, so a lower form may lie behind a barrier. Another learned potential relaxed the lowest again, with more starts. DFT relaxed 6 of the proposed structures. The given state is from one that was taken from the path of a step.", "reaction": "SiH2I2(g) → SiH2I2*", "its_energy_eV": {"clean": {"rev-vdW-DF2": -0.63, "r²SCAN+rVV10": -0.66, "optB88-vdW": -0.7, "RPBE": 0.18}}, "in_rev-vdW-DF2": {"bonded": "no bond to the slab", "bonded_on_the_clean_face": "no bond to the slab", "bonds_to_the_slab_Å": "none, and the nearest contact is 2.62 Å", "own_bonds_Å": {"I1–Si2": 2.46, "Si2–H3": 1.49, "Si2–H4": 1.49, "Si2–I5": 2.46}, "bader_charge_e": -0.02, "bader_charges_e": {"I1": -0.5, "Si2": 2.24, "H3": -0.62, "H4": -0.64, "I5": -0.5}, "work_function_eV": {"the_layer_alone": 4.77, "with_it": 4.71}, "wavenumbers_cm-1": "14 18 19 27 31 69 82 304 370 453 630 740 857 2106 2180", "structure_Å": "I1 0.00 0.00 4.92; Si2 2.45 0.13 4.73; H3 3.05 -0.61 5.87; H4 2.82 -0.45 3.41; I5 3.30 2.44 4.79"}, "doubts": ["Some of these results are doubtful; see the notes after them."], "notes_on_the_results": {"doubts": ["SiH2I2* moves an atom of the slab or the layer by 1.25 Å, so it doesn't simply lie on the face as that was cut.", "In rev-vdW-DF2 3 of 6 starts of SiH2I2* didn't stay as they were. The lowest of those moved an atom of the surface by 1.7 Å, 0.35 eV above the given state."]}, "run_times": ["a search for a fragment's layers with the learned potential PET-MAD (113 atoms): 3,032 s on 16 vCPUs (AMD EPYC).", "anneals by molecular dynamics, and relaxations with a learned potential, and not DFT (102 atoms): 103 s on one shared H100.", "relaxations with a learned potential, and not DFT, 2 runs (102 to 107 atoms): 2 to 7 s each on one shared H100.", "rev-vdW-DF2 relaxation of a slab in our DFT code, 11 runs (102 to 107 atoms): 54 to 739 s each on 16 vCPUs (AMD EPYC, Intel Xeon).", "rev-vdW-DF2 single point on a slab in our DFT code, with a search for lower electronic states, 4 runs (102 to 107 atoms): 35 to 361 s each on 16 vCPUs (AMD EPYC, Intel Xeon).", "a search for a fragment's poses with the learned potential PET-MAD (107 atoms): 932 s on 16 vCPUs (Intel Xeon).", "r²SCAN+rVV10 single point on a slab in our DFT code, with a search for lower electronic states, 2 runs (102 to 107 atoms): 143 s each on 16 vCPUs (AMD EPYC).", "optB88-vdW single point on a slab in our DFT code, with a search for lower electronic states, 2 runs (102 to 107 atoms): 152 to 178 s each on 16 vCPUs (Intel Xeon).", "RPBE single point on a slab in our DFT code, with a search for lower electronic states, 2 runs (102 to 107 atoms): 34 to 62 s each on 16 vCPUs (AMD EPYC, Intel Xeon).", "rev-vdW-DF2 force constants of an adsorbate by finite differences in our DFT code (107 atoms): 965 s on 16 vCPUs (Intel Xeon)."]}